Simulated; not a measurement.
{"formula": "SrB2S3O13", "space_group": "Pnma", "property": "orbital make-up of the electronic states", "method": {"name": "r²SCAN, with Löwdin's projections of the states", "program": "our DFT code", "known_error": "In our tests on 61 crystals, our DFT code and VASP agreed within 0.05 eV on a centre and 1 point on a share nine times in ten, but another choice of orbitals often changes a share by 10 to 60% of itself, and typically moves a centre by 0.1 eV, or by 0.3 for an early metal's d and 0.7 for a metal's p."}, "notes": ["Our DFT code projects the states on free atoms' orbitals, made orthogonal by Löwdin's method, and our own script averages over energy, so counts and shares are approximate.", "A shell's centre is the mean energy of the middle 80% of its filled states, over all its element's atoms, and its marks are the means around their 10% and 90% points. Its count includes its share of the bonds, so a formally empty shell has one too.", "Energies are from the valence-band top, and states are counted down to −12 eV. A shell may have gaps between its marks, so its centre is a mean and needn't be a level. Weight in a distant band can pull a mark far out, and the centre too.", "The shares of the highest filled and the lowest empty state are means over any states that are degenerate with them. Those within 0.3 eV can differ, since a flatter band nearby can outweigh that state.", "The empty d shell of Sr is projected on for the shares, and not for the counts.", "The d shell of Sr is wide enough to take in part of the neighbours' states, so its weight in the filled states can be too high.", "The remaining notes are on the crystal's structure and ground state.", "The gap in r²SCAN is typically 20 to 30% too narrow, by our tests."], "caution": "Some of these results are doubtful; see the notes after them.", "values": {"filled_shells": {"B 2p": {"electrons_per_atom": 1.1, "centre_eV": -7.05, "lower_mark_eV": -10.3, "upper_mark_eV": -2.9}, "S 3p": {"electrons_per_atom": 1.3, "centre_eV": -6.46, "lower_mark_eV": -9.8, "upper_mark_eV": -3.0}, "O 2p": {"electrons_per_atom": 4.9, "centre_eV": -3.05, "lower_mark_eV": -7.8, "upper_mark_eV": -0.4}}, "shares_within_0.3_eV_of_the_valence_band_top_percent": {"O 2p": 98, "the rest": 1}, "shares_within_0.3_eV_of_the_conduction_band_bottom_percent": {"O 2p": 11, "B 2p": 2, "Sr 4d": 1, "S 3p": 1, "the rest": 85}, "shares_of_the_highest_filled_state_percent": {"O 2p": 98, "the rest": 1}, "shares_of_the_lowest_empty_state_percent": {"O 2p": 9, "B 2p": 2, "S 3p": 1, "Sr 4d": 1, "the rest": 88}}, "structure": {"cell": {"a": 16.657, "b": 12.152, "c": 4.402}, "sites": [["Sr", "4c", 0.2179, 0.25, 0.03], ["B", "8d", 0.0811, 0.6471, 0.5689], ["S", "4c", 0.05, 0.25, 0.6365], ["S", "8d", 0.1523, 0.5601, 0.0618], ["O", "4c", 0.0529, 0.25, 0.9611], ["O", "4c", 0.1299, 0.25, 0.5072], ["O", "4c", 0.3799, 0.25, 0.0403], ["O", "8d", 0.0045, 0.1498, 0.5187], ["O", "8d", 0.0794, 0.6012, 0.8857], ["O", "8d", 0.1233, 0.5601, 0.3902], ["O", "8d", 0.1703, 0.0519, 0.9867], ["O", "8d", 0.2182, 0.6368, 0.0248]], "relaxed_in": "r²SCAN", "starting_structure": "a calculated one from the Open Quantum Materials Database"}, "ground_state": {"method": "r²SCAN", "program": "our DFT code", "energy_above_hull_meV_per_atom": 0, "magnetic_order": "none"}, "notes_on_the_results": {"notes": ["What a shell has below the lowest energy that is counted, as in the 2s bands of N, O and F, is left out, so its count can be short. That limit may run through a band here, so the marks and centres of B 2p may depend on it.", "The rest of the states lies in shells that aren't named, such as most elements' outer s, or in no orbital, as between the atoms. At the conduction-band bottom it is so large that the named shells are a poor description. Most metals' empty p shells aren't projected on, so their neighbours' counts and shares take in part of that weight."]}, "run_times": {"this_property": ["Our DFT code, r²SCAN single point with density of states, 2 runs (76 atoms, 54 k-points, 260-point k-mesh for the density of states): 4.3 to 6.7 min each on 16 vCPUs (Intel Xeon).", "Of these, the runs added for the analysis of the shells (methods run: r²SCAN) used 68 vCPU-minutes.", "Of these, the runs added for the analysis of the band edges (methods run: r²SCAN) used 1.8 vCPU-hours.", "A calculation may also rest on runs that weren't added for it."]}}